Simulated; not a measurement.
{"formula": "Ti3NbN4", "space_group": "Pm-3m", "property": "thermal expansion", "method": {"name": "the quasi-harmonic approximation to first order (Grüneisen's relation), by finite displacements in r²SCAN", "program": "The DFT code for the forces and stresses, with our own scripts for the phonons and their sums", "known_error": "In our test of r²SCAN on 24 metals, mostly elements, the mean coefficient near 300 K was typically 10% from the measured one, and nine in ten were within 27%."}, "notes": ["The phonons are frozen waves at 4 special wavevectors, in supercells of up to 48 atoms, with the crystal pulled and pushed by up to 0.8%.", "The modes and the stiffness are kept as at 0 K, so above 300 K a real crystal's coefficient usually rises further than these do.", "The full quasi-harmonic approximation, which lets the crystal soften as it swells and here, as a simplification, takes each frequency as a straight line in the strain, is no surer than the first order.", "The listed modes are at the volume of 0 K, and their Grüneisen parameters are for pressure from all sides. A single mode's is less sure than a group's, above all at a low frequency.", "Left out are defects, melting and other changes of phase, and any anharmonicity beyond the modes' shift with strain.", "A mean coefficient is over the directions, and at one temperature unless a range is named. The bulk moduli are Reuss's bound. Those at 0 and 300 K are the static lattice's at those temperatures' volumes, so they have only the softening that comes from swelling. The modes are grouped by frequency, and their Grüneisen parameters are weighted by heat capacity. Those, the thermal pressures and any compliances are at the volume of 0 K with zero-point motion, and the mean coefficient is the thermal pressure over three times the modulus there.", "Wavevectors q are in the reciprocal axes of the conventional cell."], "values": {"mean_linear_expansion_at_300_K_1e-6_per_K": 7.7, "mean_linear_expansion_by_temperature_1e-6_per_K": {"100 K": 3.2, "200 K": 6.1, "300 K": 7.7, "400 K": 8.5, "500 K": 9.0, "700 K": 9.5, "1000 K": 9.8, "1300 K": 10.0}, "mean_linear_expansion_from_300_to_1000_K_1e-6_per_K": 9.2, "fully_quasi_harmonic_expansion_at_300_K_1e-6_per_K": 8.0, "electrons_part_of_expansion_1e-6_per_K": 0.1, "mean_gruneisen_parameter_at_300_K": 2.1, "mean_frequency_by_half_of_the_modes_cm-1": {"lower": 195, "upper": 528}, "gruneisen_parameter_by_half_of_the_modes": {"lower": 2.3, "upper": 1.9}, "part_of_mean_expansion_by_half_of_the_modes_1e-6_per_K": {"lower": 5.0, "upper": 2.7}, "thermal_pressure_at_300_K_MPa_per_K": 6.8, "zero_point_swelling_percent_of_volume": 0.71, "volume_at_300_K_Å3_per_atom": 9.94, "density_at_300_K_g_per_cm3": 6.11, "static_bulk_modulus_GPa": 302, "bulk_modulus_at_0_K_GPa": 295, "bulk_modulus_at_300_K_GPa": 291, "heat_capacity_at_constant_pressure_at_300_K_J_per_K_mol_atoms": 19.7, "specific_heat_at_300_K_J_per_g_K": 0.538, "electrons_part_of_heat_capacity_J_per_K_mol_atoms": 0.3, "calculated_wavevectors": [{"at": "q = (1/6, 1/6, 1/6)", "percent_of_zone": 29.6, "modes_as_cm-1_and_gruneisen_parameter": [[116, 2.2], [116, 2.2], [150, 1.9], [150, 1.9], [151, 2.0], [197, 1.39], [205, 1.69], [222, 1.74], [222, 1.74], [231, 1.53], [231, 1.53], [256, 1.39], [494, 2.05], [494, 2.05], [504, 1.96], [509, 1.9], [509, 1.88], [509, 1.88], [509, 1.88], [517, 1.8], [517, 1.8], [584, 2.04], [584, 2.04], [586, 2.01]]}, {"at": "q = (1/2, 1/6, 1/6)", "percent_of_zone": 44.4, "modes_as_cm-1_and_gruneisen_parameter": [[146, 2.2], [157, 2.0], [167, 3.6], [175, 2.62], [188, 2.2], [195, 1.33], [200, 2.15], [217, 2.15], [230, 1.89], [251, 1.52], [255, 1.87], [260, 1.57], [488, 2.05], [492, 2.01], [494, 1.92], [497, 1.97], [498, 1.94], [503, 1.81], [520, 1.7], [524, 1.6], [529, 1.62], [574, 2.07], [577, 2.05], [636, 1.8]]}, {"at": "q = (1/2, 1/2, 1/6)", "percent_of_zone": 22.2, "modes_as_cm-1_and_gruneisen_parameter": [[131, 5.7], [148, 3.8], [148, 3.8], [167, 1.8], [177, 3.51], [177, 3.51], [179, 3.69], [195, 2.46], [236, 2.27], [243, 1.44], [243, 1.44], [259, 1.63], [482, 1.99], [482, 1.99], [483, 1.98], [504, 1.77], [504, 1.77], [504, 1.71], [515, 1.56], [539, 1.55], [539, 1.55], [570, 2.07], [619, 1.81], [629, 1.83]]}, {"at": "R", "percent_of_zone": 3.7, "modes_as_cm-1_and_gruneisen_parameter": [[137, 4.1], [137, 4.1], [137, 4.1], [155, 4.2], [155, 4.2], [157, 4.4], [157, 4.4], [157, 4.4], [186, 3.21], [186, 3.21], [186, 3.21], [230, 2.17], [489, 1.78], [489, 1.78], [489, 1.78], [504, 1.69], [504, 1.69], [504, 1.69], [543, 1.51], [543, 1.51], [543, 1.51], [618, 1.8], [618, 1.85], [618, 1.85]]}]}, "structure": {"cell": {"a": 4.285}, "sites": [["Ti", "3c", 0, 0.5, 0.5], ["Nb", "1a", 0, 0, 0], ["N", "1b", 0.5, 0.5, 0.5], ["N", "3d", 0.5, 0, 0]], "relaxed_in": "r²SCAN", "starting_structure": "an ordered model of a disordered alloy, made by putting other elements into a structure from the Materials Project or the Crystallography Open Database and relaxing it with the learned potential PET-OMat"}, "ground_state": {"method": "r²SCAN", "program": "dft", "energy_above_hull_meV_per_atom": 61, "magnetic_order": "none"}, "notes_on_the_results": {"notes": ["As a check, a set that samples the zone more coarsely (one special wavevector, in a supercell of 32 atoms) gives a mean coefficient of 7.6 × 10⁻⁶/K and a mean Grüneisen parameter of 2.07. Both sets were chosen by the learned potentials PET-OMAD and PET-OMat, which give 13.4 and 8.4 × 10⁻⁶/K for the mean coefficient, on structures that the potentials relaxed and DFT didn't.", "In the coarser set of wavevectors, the Grüneisen parameters of the groups of modes differ by up to 0.06, and their mean frequencies by up to 2%.", "No mode at these wavevectors has a negative Grüneisen parameter.", "In DFT the crystal has no imaginary mode at the wavevectors that were calculated for these numbers, near the volume that zero-point motion gives it. The electrons are smeared by 0.25 eV, which can hide an instability that comes from states near the Fermi level. The crystal is stable throughout the zone in the learned potentials PET-OMAD and PET-OMat, on structures that the potentials relaxed and DFT didn't. But in the learned potential PET-MAD, which relaxes the structure in place of DFT, the crystal has an imaginary mode of 60i cm⁻¹ at rest or under a slight strain. None of the distortions that DFT tried, frozen in with nothing relaxed, lowers its energy noticeably. If it has a very soft mode after all, so few wavevectors miss what that adds.", "A separate calculation of its harmonic spectrum, by frozen waves, found no imaginary mode at its own wavevectors."]}, "run_times": {"this_property": ["The learned potential PET-OMAD, relaxation, and quasi-harmonic phonons in supercells (8-atom unit cell): 73 s on 4 vCPUs (Intel Xeon).", "The learned potential PET-MAD, relaxation, and quasi-harmonic phonons in supercells (8-atom unit cell): 93 s on 4 vCPUs (Intel Xeon).", "The learned potential PET-OMat, relaxation, and quasi-harmonic phonons in supercells (8-atom unit cell): 76 s on 4 vCPUs (Intel Xeon).", "The learned potential PET-MAD, search for soft phonons and shears in small supercells, with nothing relaxed (8-atom unit cell, 7 irreducible q-points): 32 s on 4 vCPUs (Intel Xeon).", "The learned potential PET-OMat, search for soft phonons and shears in small supercells, with nothing relaxed (8-atom unit cell, 7 irreducible q-points): 25 s on 4 vCPUs (Intel Xeon).", "r²SCAN single point, 10 runs: from 6 s to 17 s (both of those: 8 atoms, 1,024 k-points) on 4 vCPUs, summing to 2.0 min.", "r²SCAN single point, 31 runs: from 7 s (24 atoms, 384 k-points) to 97 s (48 atoms, 72 k-points) on 16 vCPUs (AMD EPYC), summing to 28 min.", "Together these used 8.0 vCPU-hours."]}}